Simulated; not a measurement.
{"formula": "CoSn", "space_group": "P6_3/mmc", "property": "electric field gradients and quadrupole couplings", "method": {"name": "r²SCAN", "program": "dft", "known_error": "In our tests on 74 crystals, none a known magnet or with a U, 83 quadrupole couplings lay typically 10% from the measured ones, but small ones can be far off, and in four salts with nearly degenerate d orbitals Fe's Mössbauer splittings were mostly 1.6 to 3 times too large."}, "notes": ["The gradients are for atoms at rest. Vzz is the tensor's principal value of largest size. A coupling is the size of eQVzz/h, for the isotope's tabulated quadrupole moment Q (Stone, IAEA, INDC(NDS)-0833, 2021).", "Spin–orbit coupling is left out, which can move the gradients at and beside Sn. In our tests it moved some heavy elements' by next to nothing, and Bi's in Bi₂Se₃ by over half.", "The gradients are those of the magnetic state, whose order, uneven filling of the orbitals or slight distortion can give a site a gradient or an asymmetry that the structure's symmetry forbids. Where it makes a site's atoms differ, the largest is given. An NQR line leaves out the hyperfine field of that order, which would split it.", "The remaining notes are on the crystal's structure and ground state.", "r²SCAN puts the magnetic metals Cr, Fe and Co too low in energy beside many of their compounds, so one that has been made can seem unstable, most of all where that element is among its competing phases. r²SCAN puts grey tin, the reference for Sn, about 0.1 eV per atom too far below white tin, the metal (against the real difference in Mehl et al., arXiv:2010.07168). So a metal's formation energy can be about 0.1 eV too high for each Sn atom, as our fit to measured intermetallics also finds, with a wide scatter. That changes its energy above the hull only where elemental Sn is a competing phase.", "r²SCAN can give a metal moments that are too large, or that the real one lacks, and can choose the wrong order."], "caution": "Some of these results are doubtful; see the notes after them.", "structure": {"cell": {"a": 4.069, "c": 4.827}, "sites": [["Co", "2a", 0, 0, 0], ["Sn", "2c", "1/3", "2/3", 0.25]], "relaxed_in": "r²SCAN", "starting_structure": "a calculated one from the Alexandria database"}, "values": {"sites": {"Co": {"Vzz_1e21_V_per_m2": 1.04, "asymmetry": 0.15, "Vzz_axis": "along c (towards a neighbouring Co)", "isotope": "59Co", "quadrupole_coupling_size_MHz": 10.6, "highest_NQR_line_MHz": 2.26}, "Sn": {"Vzz_1e21_V_per_m2": 15.6, "asymmetry": 0.07}}}, "ground_state": {"method": "r²SCAN", "program": "dft", "energy_above_hull_meV_per_atom": 86, "magnetic_order": "antiferromagnetic", "kind_of_order_is_decided_in_this_method": false}, "notes_on_the_results": {"notes": ["At Co, a coarser mesh of k-points changes the gradient by 6%.", "Among the atoms of Co, Vzz lies along 2 different directions.", "By Löwdin's projections, Co's d orbitals hold 7.90 electrons, and dxy + dx²−y² − (dxz + dyz)/2 − dz² is +0.32, with z along the axis of Vzz. These counts move charge from anions to cations, so they compare only between sites with like neighbours, and to about 0.03 electron. A positive imbalance makes Vzz more positive, but uneven p orbitals, which aren't counted, often outweigh it.", "At Sn, a coarser mesh of k-points may change the gradient by up to a quarter, or by 0.04 × 10²¹ V/m² where it is small.", "The remaining notes are on the crystal's structure and ground state.", "Another structure of this formula, one from the Materials Project in space group P6/mmm, lies 21 meV per atom below the crystal.", "The magnetic order is undecided, since the lowest states are too close to rank with confidence.", "In its magnetic order, a distortion shifts atoms by up to 0.03 Å, which is averaged out in the structure that is given."]}, "run_times": {"this_property": ["r²SCAN single point with electric field gradients, 2 runs (16 atoms, spin-polarised): 30 s (324 k-points) and 49 s (672 k-points) on 16 vCPUs (AMD EPYC).", "r²SCAN single point (16 atoms, 896 k-points, spin-polarised): 1.9 min on 16 vCPUs (AMD EPYC).", "Together these used 52 vCPU-minutes."]}}